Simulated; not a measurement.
{"capacitor": "A film of wurtzite Al₀.₇₅Sc₀.₂₅N (0001), 8 cation planes thick, at the polar bulk's lattice, between Si-ended NiSi₂(111) electrodes", "model": "It's a periodic stack at 0 K, which starts as one domain with abrupt, coherent interfaces, though the search may move their outermost anions. One slab of the electrode joins the film's top to the next image's bottom, which shorts the capacitor. The cell's area is 35.9 Å², each plane has 4 of the film's cations, and the electrodes are strained onto it. The alloy is one ordered arrangement, with the same composition in every layer, and its rarer cations in zigzag chains of neighbours across the film, so its gap can differ from a random alloy's. Unless a change is named, the film starts stoichiometric, in whole bilayers. Polarisation is counted from the flat, layered form's, so it points to the metal-polar face.", "method": "Plane-wave PAW DFT in VASP 6.6.1 at 520 eV, with 4 irreducible k-points, Gaussian smearing of 0.15 eV and no spin. For each face the learned potential PET-MAD proposed structures, from a basin-hopping search of the registry and the outermost atoms' places, at one orientation of the electrode. Where it found several low ones, they were ranked by three DFT steps each, in a film of 6 cation planes whose middle was held as in the bulk. The whole stack's atoms and its third cell vector were then relaxed in r²SCAN+rVV10, with PET-MAD proposing the steps. Every other method is a single point on that structure. A barrier is the distance from the Fermi level to the film's band edge, extrapolated to its outermost cations along the straight line of the electrostatic potential at its middle's atoms, whose slope is the field. In a polar (001) fluorite that line is fitted with a tail from each face, which falls to 31% a plane, so its field is the one that the middle would have without the faces' distortions. r²SCAN+rVV10's edges are those of a crystal that repeats the film's middle, on a Γ-centred mesh and without spin–orbit coupling. Each other method's edges are those, moved by its difference from r²SCAN+rVV10 in the bulk. r²SCAN+rVV10, PBEsol, LDA and RPBE, whose gaps are too small, are each self-consistent in the whole stack. The values with HSE06's edges keep r²SCAN+rVV10's potential and Fermi level in the stack. The polarisation is the Berry phase of the crystal that repeats the middle, and the displacement field adds the electrons' response to the film's field, by PBEsol's optical permittivity. A layer's offset is null where it lacks a fifth or more of the bulk's anions. A contact is a pair within 1.2 times the sum of its covalent radii, and isn't a bond where anions lie between two metals.", "known_errors": "These ideal interfaces miss our marks against measured ones, which are rough, oxidised and full of defects. Our 52 barriers with HSE06's edges are a mean of 0.6 eV (28%) off, counting three that we couldn't calculate as wholly wrong, and their changes between electrodes 0.47 eV (94%), with 71% of signs right. In GaN the Fermi level always came out too near the valence band, by up to 1.2 eV. In our own tests, HSE06 in the whole stack differed from its edges alone by a mean of 0.15 eV, and by up to 0.7 (25%). An electrode twice as thick moved two stacks' barriers by up to 0.07 eV (3%), and Quantum ESPRESSO matched VASP's PBEsol barriers to a mean of 0.01 eV (under 1%). The barriers' changes on switching also miss our mark. Eight are a mean of 0.7 eV (130%) from measured ones, which is worse than guessing no change. SrRuO₃'s screening length on BaTiO₃ is 2.1 and 3.4 times two measured ones. An electrode twice as thick moved two stacks' changes by 0.05 eV (14 and 10%). Faces of nearly the same energy can have very different barriers, and the search can miss a lower one. Between HfO₂, Hf₀.₅Zr₀.₅O₂ and ZrO₂ on one electrode, beyond the usual shift between those films, 30% of the barriers differed by over 0.25 eV (14% of their mean), and the worst by 2.5 eV, which can reverse the change on switching. So such a difference may come from the face that was found, and not from the film or electrode.", "numerical_checks": "The relaxation took 4 DFT points, and left a largest force of 0.017 eV/Å. A single point with spin ended with no moment over 0.05 µB. A finer k-mesh moves PBEsol's barriers by up to 0.081 eV (2.3% of its gap), and the voltage across the film from -0.101 to -0.115 V (by 14%).", "the_film's_bulk": {"lattice": "stress-free", "atoms_in_its_cell": 16, "that_cell's_r²SCAN+rVV10_edges_A": [6.427, 6.459, 4.997], "angles_deg": [90.0, 90.0, 120.2], "gaps_eV": {"r²SCAN+rVV10": 4.12, "PBEsol": 3.58, "LDA": 3.53, "RPBE": 3.74, "TASK": 4.78, "HSE06": 5.05}, "the_polar_phase's_r²SCAN+rVV10_polarisation_across_the_film_uC_per_cm2": 117.3, "its_PBEsol_optical_permittivity": 5.38}, "the_electrodes": {"crystal": "fluorite-type NiSi₂", "face": "Si-ended NiSi₂(111)", "r²SCAN+rVV10_bulk_a_b_c_A": [5.373, 5.373, 5.373], "principal_strains_to_fit_the_film_percent": [-1.8, -2.5], "atomic_planes": 9, "atoms_in_its_first_plane": {"Si": 3}}, "on_switching": {"about": "The downward state is the upward one inverted. Each polarity has its own lowest interfaces, so these include any change in their bonding or registry, which a real electrode may not follow. The effective screening length is ε₀ times the barrier's change over the displacement field's, and is negative where that bonding outweighs the imperfect screening.", "either_electrode": {"electron_barrier_with_the_polarisation_pointing_away_less_towards_it_eV": {"r²SCAN+rVV10": 0.08, "PBEsol": 0.1, "LDA": 0.12, "RPBE": 0.08, "the_methods_agree_in_sign": "yes", "PBEsol_on_a_finer_k-mesh": 0.11}, "r²SCAN+rVV10_effective_screening_length_A": 0.003}}, "polarised_upwards": {"outcome": "It stays polar, with 99% of the bulk's polarisation across its middle.", "between_the_outermost_cation_planes_A": 17.5, "barriers_at_the_bottom_and_top_eV": {"HSE06's edges on r²SCAN+rVV10's line-up": {"for_electrons": [2.51, 2.44], "for_holes": [2.46, 2.54]}, "r²SCAN+rVV10": {"for_electrons": [2.18, 2.1], "for_holes": [1.87, 1.95]}, "PBEsol": {"for_electrons": [1.82, 1.72], "for_holes": [1.69, 1.79]}, "LDA": {"for_electrons": [1.76, 1.64], "for_holes": [1.7, 1.82]}, "RPBE": {"for_electrons": [1.95, 1.87], "for_holes": [1.71, 1.8]}, "PBEsol_on_a_finer_k-mesh": {"for_electrons": [1.9, 1.78], "for_holes": [1.61, 1.73]}}, "upward_field_in_the_film_MV_per_cm": {"r²SCAN+rVV10": -0.4, "PBEsol": -0.6, "LDA": -0.7, "RPBE": -0.5}, "r²SCAN+rVV10_in_the_middle": {"upward_polarisation_of_its_structure_at_no_field_uC_per_cm2": 116.1, "upward_displacement_field_uC_per_cm2": 115.9, "strain_across_the_film_percent": -0.1}, "r²SCAN+rVV10_cation_planes_from_the_bottom": {"height_A": [0.0, 2.47, 4.98, 7.47, 9.97, 12.46, 14.96, 17.5], "cations'_offset_above_their_layer's_anions_A": [0.52, 0.54, 0.54, 0.55, 0.54, 0.54, 0.55, 0.58], "that_offset_in_the_bulk_A": [0.55, 0.55, 0.55, 0.55, 0.55, 0.55, 0.55, 0.55], "states_at_the_Fermi_level_per_eV_and_cation": [0.004, 0.0011, 0.00011, 2.5e-05, 5.2e-05, 0.0003, 0.0024, 0.019], "cations'_mean_Bader_charge_e": [2.25, 2.26, 2.26, 2.26, 2.26, 2.26, 2.26, 2.19]}, "r²SCAN+rVV10_interfaces": {"bottom": {"outermost_cations_to_the_electrode's_first_plane_A": 2.42, "that_plane's_buckling_A": 0.05, "outermost_non-metals'_heights_beyond_those_cations_A": {"N": [-0.02, 0.65, 0.69, 0.76]}, "contacts_from_the_film_to_the_electrode": [{"pair": "N–Si", "per_nm2": 8.4, "shortest_and_mean_A": [1.79, 1.82]}, {"pair": "Sc–Si", "per_nm2": 2.8, "shortest_and_mean_A": [2.8, 2.8]}], "Bader_charge_of_the_electrode's_nearer_half_e_per_nm2": 4.94, "outermost_non-metals'_mean_Bader_charges_e": {"N": -2.23}, "search": "PET-MAD relaxed 192 structures, and DFT tried 4. In J/m² over the chosen one they had 0.00, 0.10, 0.23, 0.20 in r²SCAN+rVV10, roughly, and 0.00, 0.16, 0.17, 0.18 on PET-MAD."}, "top": {"outermost_cations_to_the_electrode's_first_plane_A": 2.38, "that_plane's_buckling_A": 0.02, "outermost_non-metals'_heights_beyond_those_cations_A": {"N": [-0.62, -0.61, -0.61, -0.49]}, "contacts_from_the_film_to_the_electrode": [{"pair": "Al–Si", "per_nm2": 8.4, "shortest_and_mean_A": [2.59, 2.61]}, {"pair": "Sc–Ni", "per_nm2": 2.8, "shortest_and_mean_A": [2.88, 2.88]}, {"pair": "Sc–Si", "per_nm2": 8.4, "shortest_and_mean_A": [3.08, 3.1]}], "Bader_charge_of_the_electrode's_nearer_half_e_per_nm2": -4.38, "outermost_non-metals'_mean_Bader_charges_e": {"N": -2.26}, "search": "PET-MAD relaxed 192 structures, and DFT tried 4. In J/m² over the chosen one they had 0.00, 0.08, 0.23, 0.55 in r²SCAN+rVV10, roughly, and 0.00, 0.13, 0.16, 0.28 on PET-MAD."}}, "r²SCAN+rVV10_structure": {"formula": "Sc8N32Al24Si18Ni9", "cell_A": [[6.427, 0.0, 0.0], [-3.246, 5.584, 0.0], [-1.955, 0.021, 30.291]], "only_these_atoms_are_printed": "those from 0.7 Å inside the outermost cations' planes to 3.7 Å outside", "atoms_x_y_z_A": "Ni 4.69 2.83 -3.51; Ni 1.45 4.68 -3.49; Ni 1.44 0.96 -3.17; Si 3.87 0.99 -2.45; Si 3.47 4.38 -2.41; Si 0.25 3.06 -2.40; N 4.45 1.02 -0.76; N 3.21 3.76 -0.69; N -0.01 3.57 -0.65; Al 4.72 2.80 -0.07; Sc 6.29 0.15 0.00; N 1.64 0.97 0.02; Al -0.11 5.50 0.03; Al 1.65 2.81 0.04; N -1.60 2.78 16.88; N 3.36 0.03 16.88; N 1.51 2.87 16.89; N 3.19 5.44 17.00; Al -0.05 3.80 17.39; Al 4.92 0.92 17.44; Al 3.17 3.62 17.44; Sc 1.64 0.93 17.71; Si -0.54 4.57 19.87; Si 2.77 2.83 19.87; Si 5.83 0.99 19.89; Ni 1.63 0.94 20.59; Ni 1.60 4.65 20.74; Ni -1.59 2.81 20.88"}}, "run_times": ["r²SCAN+rVV10 relaxation of the film's bulk crystal in VASP (16 atoms): 2,029 s on 32 vCPUs (AMD EPYC).", "r²SCAN+rVV10, PBEsol, LDA, RPBE, TASK band edges of the film's bulk crystal in VASP (16 atoms): 119 s on 32 vCPUs (AMD EPYC).", "HSE06 band edges of the film's bulk crystal in VASP (16 atoms): 1,373 s on 32 vCPUs (AMD EPYC).", "r²SCAN+rVV10 Berry phases and PBEsol optical permittivity of the film's bulk crystal in VASP (16 atoms): 1,141 s on 32 vCPUs (AMD EPYC).", "r²SCAN+rVV10 relaxation of an electrode's bulk crystal in VASP (12 atoms): 1,356 s on 16 vCPUs (AMD EPYC).", "search for an interface's structure with the learned potential PET-MAD, 2 runs (59 atoms): 312 to 450 s each on 32 vCPUs (AMD EPYC).", "first relaxation of a capacitor with the learned potential PET-MAD, 8 runs (75 to 91 atoms): 13 to 18 s each on 8 vCPUs (AMD EPYC, Intel Xeon).", "r²SCAN+rVV10 relaxation of a capacitor in VASP, with steps from PET-MAD, 8 runs (75 to 91 atoms): 588 to 1,242 s each on 32 vCPUs (AMD EPYC, Intel Xeon).", "r²SCAN+rVV10 single point of a capacitor in VASP, with Bader charges by critic2 (91 atoms): 576 s on 32 vCPUs (AMD EPYC).", "PBEsol, LDA, RPBE single points of a capacitor in VASP (91 atoms): 495 s on 32 vCPUs (AMD EPYC).", "PBEsol single point of a capacitor in VASP (91 atoms): 390 s on 32 vCPUs (Intel Xeon).", "r²SCAN+rVV10 single point of a capacitor with spin in VASP (91 atoms): 639 s on 32 vCPUs (AMD EPYC).", "single points of a capacitor in VASP, with no result: 679 s on 32 vCPUs (AMD EPYC).", "r²SCAN+rVV10 band edges and Berry phase of a crystal that repeats the film's middle in VASP (16 atoms): 90 s on 32 vCPUs (AMD EPYC)."]}